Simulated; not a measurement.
{"formula": "CsMg2Zn2P3", "space_group": "Pmmm", "property": "effective masses", "method": {"name": "r²SCAN without spin–orbit coupling or phonons, as the bare bands' conductivity masses, averaged over each edge's carriers at 300 K", "program": "The DFT code and BoltzTraP2 26.3.1", "known_error": "In our tests against HSE06 with spin–orbit coupling, r²SCAN's mean masses were 8% off for the electrons of 12 semiconductors and 13% off for the holes of nine, which were mostly too light."}, "notes": ["A carrier's mass is the harmonic mean over directions.", "The distance to the next band is the least at one k-point, among the states within 0.1 eV of the edge.", "The remaining notes are on the crystal's structure and ground state.", "The gap in r²SCAN is typically 20 to 30% too narrow, by our tests."], "values": {"electron_mass_mₑ": 0.31, "electron_masses_by_direction_mₑ": {"along b": 0.2, "along c": 0.38, "along a": 0.44}, "electron_density_of_states_mass_mₑ": 0.37, "effective_density_of_conduction_states_at_300_K_per_cm3": 5.7e+18, "conduction_bottom_at": "Γ", "distance_to_the_next_conduction_band_eV": 0.3, "hole_mass_mₑ": 0.92, "hole_masses_by_direction_mₑ": {"along a": 0.43, "along b": 2.1, "along c": 2.3}, "hole_density_of_states_mass_mₑ": 1.7, "effective_density_of_valence_states_at_300_K_per_cm3": 5.5e+19, "valence_top_at": "Γ", "distance_to_the_next_valence_band_eV": 0.0}, "structure": {"cell": {"a": 4.092, "b": 4.32, "c": 10.518}, "sites": [["Cs", "1a", 0, 0, 0], ["Mg", "2s", 0.5, 0, 0.3483], ["Zn", "2r", 0, 0.5, 0.345], ["P", "1c", 0, 0, 0.5], ["P", "2t", 0.5, 0.5, 0.2266]], "relaxed_in": "r²SCAN", "starting_structure": "a calculated one from the Open Quantum Materials Database"}, "ground_state": {"method": "r²SCAN", "program": "dft", "energy_above_hull_meV_per_atom": 0, "magnetic_order": "none"}, "run_times": {"this_property": ["r²SCAN single point with band energies (8 atoms, 60 k-points, bands at 64 k-points): 17 s on 4 vCPUs (Intel Xeon).", "r²SCAN single point with band energies, 5 runs (8 atoms, 60 k-points): from 5 s (bands at 249 k-points) to 10 s (bands at 254 k-points) on 16 vCPUs, summing to 36 s.", "BoltzTraP2, band interpolation and Boltzmann transport (8 atoms, 5 bands, 796 irreducible k-points): 22 s on 4 vCPUs (Intel Xeon).", "Together these used 12 vCPU-minutes."]}}